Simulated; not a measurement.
{"fragment": "CH2CHCHCCH2", "formula": "C5H6", "face": "Mo(111)", "about": "Part of a network of reactions for the thermal atomic layer deposition of Mo on itself. The slab was cut from the crystal at rev-vdW-DF2's lattice (a = 3.149 Å), and is 9.7 Å thick, with its lowest 50% of atoms held. In rev-vdW-DF2 its surface energy is 8% above that of the lowest face that was tried, (110). In rev-vdW-DF2's tests of this slab with Cl, CO and an adatom, a finer k-mesh than the energies' moved an energy of adsorption by up to 0.03 eV (1.5%), a wider cell (where the site was the same) by 0.010 eV (0.6%), and more held layers by 0.06 eV (3.7%), where the percentages are of those energies' mean size.", "method": "Plane-wave PAW DFT. rev-vdW-DF2 made the structures and vibrations, from starts that learned potentials proposed, and r²SCAN+rVV10, optB88-vdW and RPBE are single points on those structures. optB88-vdW is close kin to rev-vdW-DF2, so their agreement shows little, and RPBE has no dispersion, so it binds large fragments too weakly. A star marks what is adsorbed. Each fragment is alone in its cell on a clean face, where a film that grows is crowded and rough. Energies are electronic, with no zero-point energy unless they say so. The slab is Mo84, with its lowest 42 atoms held, in a cell of 1.20 nm² by 25 Å, with a dipole correction. Its k-mesh is 2×2 shifted for structures and 3×3 shifted for energies, which are extrapolated from a Gaussian smearing of 0.2 eV. Each energy had a search for lower electronic states. rev-vdW-DF2's also tested for a magnet, and the other methods have spin only where it found one. Free molecules and solids were relaxed in rev-vdW-DF2 too, in cells and meshes of their own, and each method has one cutoff for them and the slab. Atoms count as bonded within 1.22 times the sum of their covalent radii plus 0.1 Å, and hollows of different stacking aren't told apart. Wavenumbers are with the slab held still, so by the reduced mass the stretch of a bond to one of its atoms is too low, by up to about half where that atom is much the lighter.", "search": "The learned potential PET-MAD relaxed 112 starts, which were made by docking it at random sites. It then tried 96 changes to the lowest. Another learned potential relaxed 144 more starts. DFT relaxed 5 of the proposed structures.", "known_errors": ["Against 9 binding energies of H, O and small molecules on Ru, Rh and Ir, derived from measurements, the mean absolute error was 0.33 eV (29% of the mean size) in rev-vdW-DF2, 0.49 (43%) in r²SCAN+rVV10, 0.33 (29%) in optB88-vdW and 0.29 (25%) in RPBE. In rev-vdW-DF2, all of them were too strong. RPBE's error is mostly that of NH₃ and two alkanes, which it binds too weakly or not at all. In rev-vdW-DF2, 7 differences between them of over 0.2 eV (0.61 on average) were 25% off, and 100% had the right sign. So rev-vdW-DF2 missed our pass mark (0.2 eV and 25%, with differences under 50% off and 85% right in sign). Trends between faces are barely tested. No measured case had a halogen, a precursor or a large ligand, or was on Mo or a compound.", "A random 75 early fragments were searched again, about three times as hard and from another seed. In rev-vdW-DF2 that found a state over 0.1 eV lower (3% of a mean formation energy) in 6 of them, by at most 0.8 eV. The larger ones among them had had about 50 to 65 starts on PET-MAD, where later ones have 112."], "adsorption_energy_eV": {"reaction": "CH2CHCHCCH2(g) → CH2CHCHCCH2*", "rev-vdW-DF2": -3.63, "r²SCAN+rVV10": -4.09, "optB88-vdW": -3.5, "RPBE": -2.14, "range": "1.95 eV, 58% of their mean size (0.59 eV without RPBE)", "signs": "agree"}, "formation_energy_eV": {"reaction": "5 CH4(g) → CH2CHCHCCH2* + 7 H2(g)", "rev-vdW-DF2": 3.55, "r²SCAN+rVV10": 3.92, "optB88-vdW": 3.6, "RPBE": 5.41, "range": "1.86 eV, 45% of their mean size (0.37 eV without RPBE)", "signs": "agree"}, "desorption": {"about": "Whole, by detailed balance with an ideal gas, assuming that every collision sticks with no barrier, on 15 sites a nm². It may react sooner. The adsorbate's atoms vibrate harmonically on a rigid slab, with imaginary modes and those under 50 cm⁻¹ raised to that, which understates the entropy of what is loosely bound.", "°C": [200, 300, 400], "rev-vdW-DF2_zero_point_change_on_adsorbing_eV": -0.07, "free_energy_of_adsorption_at_10_Pa_eV": {"rev-vdW-DF2": [-2.26, -1.95, -1.66], "r²SCAN+rVV10": [-2.71, -2.41, -2.11], "optB88-vdW": [-2.12, -1.82, -1.52], "RPBE": [-0.76, -0.46, -0.16]}, "log10_rate_constant_per_s": {"rev-vdW-DF2": [-20.0, -13.2, -8.5], "r²SCAN+rVV10": [-24.9, -17.2, -11.9], "optB88-vdW": [-18.6, -12.0, -7.4], "RPBE": [-4.1, -0.1, 2.7], "range": [20.8, 17.1, 14.6], "range_without_RPBE": [6.3, 5.2, 4.5]}}, "in_rev-vdW-DF2": {"bonded": "C to 2 Mo (×3); C to 1 Mo", "bonds_to_the_slab_Å": {"C1–Mo(s)": [2.33, 2.4], "C4–Mo(s)": [2.22, 2.25], "C5–Mo(s)": [2.38], "C9–Mo(s)": [2.26, 2.59]}, "own_bonds_Å": {"C1–C4": 1.48, "C4–C5": 1.45, "C5–C7": 1.43, "C7–C9": 1.46}, "bader_charge_e": -1.43, "bader_charges_e": {"C1": -0.36, "C4": -0.47, "C5": -0.18, "C7": -0.1, "C9": -0.35}, "work_function_eV": {"clean": 4.27, "with_it": 3.91}, "d_band_centre_of_the_bonded_atoms_when_clean_eV": -0.13, "largest_move_of_a_slab_atom_Å": 0.21, "wavenumbers_cm-1": "112 134 182 191 277 343 348 366 424 480 516 608 629 691 791 847 868 923 955 1024 1067 1144 1189 1336 1355 1365 1384 2614 2815 2911 2913 2919 3056", "poses_and_their_eV_above_it_on_the_structures_mesh": [["C to 2 Mo (×3); C to 1 Mo", 0.0], ["C to 2 Mo (×4); C to 1 Mo", 0.0], ["C to 2 Mo (×2); C to 3 Mo; C to 1 Mo (×2); H to 1 Mo", 0.02], ["C to 2 Mo (×3); C to 1 Mo (×2)", 0.21], ["C to 1 Mo; C to 4 Mo (×2); H to 1 Mo (×2); C to 2 Mo (×2)", 0.21]], "structure_Å": "C1 0.00 0.00 1.53; H2 0.93 0.06 2.11; H3 -0.66 -0.82 1.88; C4 -0.71 1.28 1.32; C5 -0.20 2.50 1.92; H6 0.61 2.40 2.67; C7 -0.91 3.73 1.97; H8 -0.45 4.51 2.59; C9 -2.31 3.93 1.62; H10 -2.83 4.65 2.28; H11 -2.92 2.98 1.63; Mo(s) -0.16 0.60 -0.72; Mo(s) 0.65 -1.78 0.05; Mo(s) -2.59 1.16 0.11; Mo(s) 1.33 2.64 0.10; Mo(s) -3.50 3.54 -0.65; Mo(s) -1.82 5.45 0.03"}, "run_times": ["a search for a fragment's poses with the learned potential PET-MAD (95 atoms): 552 s on 16 vCPUs (AMD EPYC).", "relaxations with a learned potential, and not DFT (95 atoms): 19 s on one shared H100.", "rev-vdW-DF2 relaxation of a slab, 6 runs (84 to 95 atoms): 71 to 404 s each on 16 vCPUs (AMD EPYC, Intel Xeon).", "rev-vdW-DF2 single point on a slab, with a search for lower electronic states, 4 runs (84 to 95 atoms): 55 to 929 s each on 16 vCPUs (AMD EPYC, Intel Xeon).", "r²SCAN+rVV10 single point on a slab, with a search for lower electronic states, 2 runs (84 to 95 atoms): 183 to 464 s each on 16 vCPUs (AMD EPYC, Intel Xeon).", "optB88-vdW single point on a slab, with a search for lower electronic states, 2 runs (84 to 95 atoms): 81 to 372 s each on 16 vCPUs (Intel Xeon).", "RPBE single point on a slab, with a search for lower electronic states, 2 runs (84 to 95 atoms): 149 to 168 s each on 16 vCPUs (Intel Xeon).", "rev-vdW-DF2 force constants of an adsorbate by finite differences in the DFT code, 2 runs (95 atoms): 1,406 to 2,699 s each on 16 vCPUs (Intel Xeon)."]}